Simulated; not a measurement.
{"series": "Metals at charge +3 in amorphous Hf₂Si₂O₅N₂", "what_changes": "the metal", "about": "These values are gathered from the members' own records, and the series may have further members that aren't given here. A pair of members is compared in the methods that have both. The methods disagree on it if two put it in opposite orders, each by more than any stated margin, and it's otherwise too close to tell if one is within that margin. Signs are counted likewise. A percentage is null where the mean size is within the margin. Agreement between methods doesn't show that they're right.", "quantities": [{"quantity": "the barrier to moving 10 Å from the lowest site, in eV", "methods_and_checks": ["Plane-wave PAW DFT, at Γ, as means over one to four periodic amorphous cells. The cells were quenched by a learned potential, or built by bond switching with an assumed chemistry and annealed by one, and then relaxed by DFT. r²SCAN found the structures. The other methods are single points at its lowest sites and its one or two highest tops, and may themselves prefer others. DD-PBE0 is PBE0 with 1/ε∞ of exact exchange. The guest is one added atom, and a charge is the whole cell's. The barriers missed their check, as singly charged ions' barriers in SiO₂ and As₂Se₃ were about a quarter too low, and most other films and charges are unchecked. Cells scatter by about 20%, and barriers over 2.8 eV are usually too high, as lower chains are missed."], "members": [{"member": "Al", "note": "r²SCAN's cells give 4.15 and 3.95.", "PBEsol": 3.73, "HSE06": 3.98, "DD-PBE0": 4.01}, {"member": "Sc", "note": "r²SCAN's cells give 3.49 and 3.48.", "r²SCAN": 3.48, "r²SCAN+rVV10": 3.49, "PBEsol": 3.25, "HSE06": 3.48, "DD-PBE0": 3.5}, {"member": "Ti", "note": "r²SCAN's cells give 3.02 and 3.75.", "r²SCAN": 3.39, "r²SCAN+rVV10": 3.39, "PBEsol": 3.02, "HSE06": 3.45, "DD-PBE0": 3.48}, {"member": "Y", "note": "r²SCAN's cells give 3.80 and 3.41. Some have doubts on their state or path.", "r²SCAN": 3.61, "r²SCAN+rVV10": 3.61, "PBEsol": 3.28, "HSE06": 3.59, "DD-PBE0": 3.63}, {"member": "La", "note": "r²SCAN's cells give 3.59 and 2.82. Some have doubts on their state or path.", "r²SCAN": 3.21, "r²SCAN+rVV10": 3.23, "PBEsol": 2.93, "HSE06": 3.15, "DD-PBE0": 3.19}, {"member": "Ta", "note": "r²SCAN's cells give 4.01 and 5.57.", "r²SCAN": 4.79, "r²SCAN+rVV10": 4.75, "PBEsol": 4.2, "HSE06": 4.82, "DD-PBE0": 4.87}, {"member": "W", "note": "r²SCAN's cells give 3.32 and 4.34. Some have doubts on their state or path.", "r²SCAN": 3.83, "r²SCAN+rVV10": 3.84, "PBEsol": 3.61, "HSE06": 3.84, "DD-PBE0": 3.88}]}]}